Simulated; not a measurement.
{"formula": "C6H4MoN6O8Zn2", "space_group": "I-42m", "property": "second-order optical susceptibility", "method": {"name": "r²SCAN perturbation theory to third order, for the electrons at low frequency with the ions held, on the structure from r²SCAN+rVV10", "program": "The DFT code, with our own scripts for the figures over directions", "known_error": "In our tests on 17 crystals with gaps over 1.5 eV in r²SCAN, a main entry was typically 15% from the one measured with infrared light and at worst 3 times it, in NaNO₂, and small entries were far rougher."}, "notes": ["The response has local fields but no excitons, and keeps r²SCAN's own gap, which is about 2.8 eV on its k-mesh, though a mesh can miss the band edges.", "d is half of χ⁽²⁾, in Voigt's notation with x, y and z along a, b and c. Symmetry, and Kleinman's at low frequency, gives the entries that aren't listed, and all change sign in the inverted crystal.", "A powder's d is Kurtz and Perry's root mean square over orientations, which ignores phase matching. The largest d is a size, without its sign.", "Miller's ratio is the powder's d over the cube of the mean linear susceptibility.", "The groups that contain hydrogen are held in one orientation here. In a real crystal such groups often turn or are disordered, which can average their share of the effect away.", "r²SCAN can make the gap of an oxide of Zn far too narrow and the electrons' response too large, as in our tests it made ZnO's d₃₃ three times what Zu et al. (arXiv:2304.14532) measured.", "The remaining notes are on the crystal's structure and ground state.", "The gap in r²SCAN+rVV10 is typically 20 to 30% too narrow, by our tests."], "caution": "The crystal's structure or ground state is in some doubt; see the notes after the results.", "structure": {"cell": {"a": 13.577, "c": 9.349}, "sites": [["Zn", "8f", 0.3052, 0, 0], ["Mo", "4d", 0, 0.5, 0.25], ["C", "8i", 0.1655, 0.1655, 0.0029], ["C", "16j", 0.1621, 0.2345, 0.7986], ["O", "16j", 0.0424, 0.4017, 0.1433], ["O", "16j", 0.0744, 0.1881, 0.2034], ["N", "8i", 0.141, 0.141, 0.1456], ["N", "16j", 0.1188, 0.2357, 0.9294], ["H", "16j", 0.1392, 0.2842, 0.7149]], "relaxed_in": "r²SCAN+rVV10", "starting_structure": "a measured one from the Crystallography Open Database"}, "values": {"powder_d_pm_per_V": 0.23, "largest_d_with_pump_and_harmonic_polarised_alike_pm_per_V": 0.32, "light_polarised_for_that_d": "at θ = 55° from z and φ = 45° from x", "d_pm_per_V": {"d14": -0.28}, "refractive_indices_for_light_polarised": {"across c": 1.525, "along c": 1.602}, "miller_ratio_pm_per_V": 0.084}, "ground_state": {"method": "r²SCAN+rVV10", "program": "dft", "energy_above_hull_meV_per_atom": 407, "magnetic_order": "none"}, "notes_on_the_results": {"notes": ["The remaining notes are on the crystal's structure and ground state.", "The crystal's relaxation moved far from the starting structure.", "Its volume ends 7% smaller and its cell's c ends 7% shorter than in the measured structure from which it began."]}, "run_times": {"this_property": ["r²SCAN DFPT Raman tensors and χ⁽²⁾ with their ground state (54 atoms, 3×3×3 k-mesh, further k-points of its own for the field's response): 4.5 min on 16 vCPUs (Intel Xeon)."]}}